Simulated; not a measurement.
{"formula": "Rb2MgCrF6", "space_group": "I4/mmm", "property": "relaxed structure and formation energy", "method": {"name": "r²SCAN+U (U = 1 eV on Cr)", "program": "dft", "known_error": "On oxides and halides with a U in our tests, it missed measured formation enthalpies by 0.03 eV per atom and volumes by 1% on average. Its competing phases and elements may have used any of our builds. Put on one zero, their energies agreed within 0.13 meV per atom in nine of ten, but about one magnetic run in fifty ended in another state."}, "notes": ["The hull is built from a list of measured and predicted phases of these elements, in the same method. Most of those were relaxed by a learned potential and then loosely by DFT, which in a few left the potential's cell as it was.", "The energies of the metals with a U, and of O₂, F₂ and Cl₂, each have a shift that is fitted to measured formation enthalpies.", "In our tests on fluorides of Cr and Co, the method favoured the metal's higher valence by about 0.2 eV per metal atom, which bears on the energy above the hull.", "A label such as F1 counts that element's sites, in the structure's order.", "The formation energy is relative to bcc Rb, hcp Mg, Cr's fitted energy and F₂'s fitted energy.", "Our list of phases has no other structure of this formula, so none was compared.", "In our tests on five chlorides and bromides, the gap in r²SCAN with a U was up to 1.5 eV too narrow. We have tested no fluoride, whose gap may be several eV too narrow.", "r²SCAN+U can choose the wrong magnetic order, or give one to a crystal that really has none."], "caution": "Some of these results are doubtful; see the notes after them.", "structure": {"cell": {"a": 5.7, "c": 8.839}, "sites": [["Rb", "4d", 0, 0.5, 0.25], ["Mg", "2a", 0, 0, 0], ["Cr", "2b", 0, 0, 0.5], ["F", "4e", 0, 0, 0.2219], ["F", "8h", 0.2519, 0.2519, 0]], "relaxed_in": "r²SCAN+U (U = 1 eV on Cr)", "before_relaxation": {"source": "a calculated one from the Alexandria database", "space_group": "I4/mmm", "cell": {"a": 6.027, "c": 8.216}, "sites": [["Rb", "4d", 0, 0.5, 0.25], ["Mg", "2a", 0, 0, 0], ["Cr", "2b", 0, 0, 0.5], ["F", "4e", 0, 0, 0.2527], ["F", "8h", 0.238, 0.238, 0]]}}, "values": {"formation_energy_eV_per_atom": -3.215, "energy_above_hull_meV_per_atom": 24, "band_gap_eV": 2.43, "gap_is_direct": false, "least_direct_gap_eV": 2.44, "density_g_per_cm3": 4.18, "volume_Å3_per_atom": 14.36, "magnetic_order": "ferromagnetic", "kind_of_order_is_decided_in_this_method": false, "net_moment_μB_per_formula_unit": 4.0, "dimensions_of_bonding": 3, "is_polar": false, "nearest_neighbours_Å": {"Mg–F": 1.96, "Cr–F": 2.0, "Rb–F": 2.86}, "neighbours": {"Rb": "12 F (4 at 2.86 and 8 at 2.99 Å) [RbF₁₂ cuboctahedron]", "Mg": "6 F (2 at 1.96 and 4 at 2.03 Å) [MgF₆ octahedron]", "Cr": "6 F (4 at 2.00 and 2 at 2.46 Å) [CrF₆ octahedron, uneven bonds]", "F1": "1 Mg at 1.96 Å, 1 Cr at 2.46 Å and 4 Rb at 2.86 Å", "F2": "1 Cr at 2.00 Å, 1 Mg at 2.03 Å and 4 Rb at 2.99 Å"}, "shortest_distances_of_other_pairs_Å": {"Rb–Mg": 3.61, "Rb–Cr": 3.61}, "lowest_mixture_of_other_formulas": [{"formula": "Rb2CrF5", "space_group": "Pnma", "share_of_atoms": 0.533, "formation_energy_eV_per_atom": -3.13, "structure_is_from": "the Materials Project"}, {"formula": "RbMgF3", "space_group": "Pm-3m", "share_of_atoms": 0.333, "formation_energy_eV_per_atom": -3.554, "structure_is_from": "the Materials Project"}, {"formula": "MgF2", "space_group": "P4_2/mnm", "share_of_atoms": 0.1, "formation_energy_eV_per_atom": -3.849, "structure_is_from": "the Materials Project"}, {"formula": "Cr", "share_of_atoms": 0.033}], "energy_above_that_mixture_meV_per_atom": 24}, "notes_on_the_results": {"notes": ["A learned potential took the first steps in at least one of the crystal's relaxations, and DFT finished the one that gave this structure. The crystal may be unstable against a distortion of lower symmetry.", "The lowest orders that were compared lie within 1 meV per magnetic atom of each other, so in this method the crystal would order only below about 10 K, if at all, unless other pairs of spins couple more strongly.", "Through its 6 F, Mg shares corners with 6 Cr. Through its 6 F, Cr shares corners with 6 Mg. That count leaves out Rb.", "The lowest calculated mixture of competing phases rests on the fitted energy of Cr, with which that metal's compounds are usually off by 0.1 eV for each of its atoms, and seldom by over 0.3. Alloys and other metal-rich compounds of Cr are left out in r²SCAN+U, and one of them might lower the mixture.", "The magnetic order is undecided, since the lowest states are too close to rank with confidence.", "Occupations of the d shells' natural orbitals, out of 1 for each spin, with U = 1 eV on Cr: Cr, majority 0.99 × 2, 0.98, 0.96, 0.17 and minority 0.13, 0.06 × 2, 0.04 × 2.", "The electrons with a U may settle in several states, and this is the lowest that a search found in this cell. The orbitals with a U have less symmetry than the starting structure, and the atoms were free to follow.", "The band gap is indirect, from Γ to the zone-boundary point k = (0.5, 0.5, 0.5). Both edges of the gap belong to the majority spin. The least direct gap within one spin lies at the zone-boundary point k = (0.5, 0.5, 0.5). Here k is in the reciprocal axes of the conventional cell.", "The search for the ground state also went on from the structure and moments of another calculation of this crystal, which had ended lower than its usual starts, and whose times aren't counted here. That calculation began from its own structure, in space group I4/mmm, which may have been a measured one."]}, "run_times": {"relaxation_and_ground_state": ["The learned potential PET-OMat, first guess at the structure, which DFT may not use (10 atoms): 7 s on 4 vCPUs (AMD EPYC).", "r²SCAN+U single point, 10 runs (spin-polarised): from 13 s (10 atoms, 75 k-points) to 28 s (20 atoms, 32 k-points, light settings) on 4 vCPUs (Intel Xeon), summing to 2.7 min.", "r²SCAN+U single point (20 atoms, 192 k-points, spin-polarised): 15 s on 16 vCPUs (Intel Xeon).", "r²SCAN+U search for the lowest filling of the orbitals, 3 runs (10 atoms, 16 k-points, spin-polarised, light settings): 6 to 11 s each on 4 vCPUs (Intel Xeon), summing to 28 s.", "r²SCAN+U search for the lowest filling of the orbitals (10 atoms, 16 k-points, spin-polarised, light settings): 5 s on 16 vCPUs (Intel Xeon).", "r²SCAN+U relaxation (10 atoms, 75 k-points, spin-polarised, 8 steps): 29 s on 4 vCPUs (Intel Xeon).", "r²SCAN+U single point, 14 runs (spin-polarised): from 4 s (10 atoms, 4×4×4 k-mesh, light settings) to 31 s (20 atoms, 216 k-points) on 16 vCPUs (Intel Xeon), summing to 2.2 min.", "r²SCAN+U single point (10 atoms, 4×4×4 k-mesh, spin-polarised): 13 s on 4 vCPUs (Intel Xeon).", "r²SCAN+U relaxation, 3 runs (spin-polarised): from 5 s (10 atoms, 75 k-points, 2 steps) to 11 s (20 atoms, 36 k-points, 2 steps) on 16 vCPUs (Intel Xeon), summing to 26 s.", "r²SCAN+U single point with band energies, 3 runs (10 atoms, 7×7×7 k-mesh, spin-polarised): from 8 s (bands at 64 k-points) to 9 s (bands at 15 k-points) on 16 vCPUs (Intel Xeon), summing to 25 s.", "Together these used 70 vCPU-minutes."]}}